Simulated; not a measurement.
{"formula": "AgInGa6", "space_group": "Pmm2", "property": "Bader charges", "method": {"name": "r²SCAN, with Bader's analysis of the density", "program": "our DFT code", "known_error": "In our tests on over 100 crystals, our DFT code's and VASP's mean charges of an element differed by 0.01 e in the median, and by about 0.3 e at most, in perchlorates, where our DFT code's match a calculation with all the electrons."}, "notes": ["Sites are numbered by element in the order of the structure's list, and are given only where an element's atoms differ by 0.05 e or more.", "A Bader charge is not an oxidation state: in a salt it's usually smaller, and in an alloy it also counts how the atoms share the space.", "Our own script averages the atoms' charges, and gives any maximum of the density on a bond between two like atoms of a non-metal or metalloid to those atoms.", "Electrons between the atoms, as in an electride, count as an atom's unless the density has a maximum there."], "structure": {"cell": {"a": 3.207, "b": 5.769, "c": 8.245}, "sites": [["Ag", "1a", 0, 0, 0], ["In", "1d", 0.5, 0.5, 0.253], ["Ga", "1b", 0, 0.5, 0.9628], ["Ga", "1c", 0.5, 0, 0.2719], ["Ga", "2g", 0, 0.2427, 0.5063], ["Ga", "2h", 0.5, 0.238, 0.7688]], "relaxed_in": "r²SCAN", "starting_structure": "a calculated one from the Alexandria database"}, "values": {"mean_charges_e": {"Ag": -0.18, "In": 0.2, "Ga": 0.0}, "charges_of_unlike_sites_e": {"Ga1": -0.05, "Ga2": -0.01, "Ga3": -0.02, "Ga4": 0.05}, "mean_basin_volumes_Å3": {"Ag": 20.1, "In": 21.9, "Ga": 18.4}}, "ground_state": {"method": "r²SCAN", "program": "our DFT code", "energy_above_hull_meV_per_atom": 106, "magnetic_order": "none"}, "run_times": {"this_property": ["Our DFT code, r²SCAN single point with Bader charges (8 atoms, 616 k-points): 46 s on 4 vCPUs (AMD EPYC)."]}}